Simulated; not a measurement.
{"formula": "CuC4N2H4Cl2", "space_group": "C2/m", "property": "relaxed structure and formation energy", "method": {"name": "r²SCAN+rVV10", "program": "dft", "known_error": "On molecular and organic crystals with hydrogen in our tests, none with a Hubbard U, it put 14 formation energies 0.1 eV per atom below their measured enthalpies, and made volumes 5% too small, on average. Its competing phases and elements may have used any of our builds. Put on one zero, their energies agreed within 0.13 meV per atom in nine of ten, but about one magnetic run in fifty ended in another state."}, "notes": ["The hull is built from a list of measured and predicted phases of these elements, in the same method. Most of those were relaxed by a learned potential and then loosely by DFT, which in a few left the potential's cell as it was.", "In our tests the cohesive energies of 22 transition metals missed by 0.4 eV per atom on average, and a compound carries its elements' errors in proportion.", "The formation energy leaves out zero-point energy, which matters with so much hydrogen.", "An organic compound can lie far above the hull and still keep, since its bonds change only over high barriers.", "The formation energy is relative to fcc Cu, graphite, N₂ molecules, H₂ molecules and Cl₂ molecules.", "Our list of phases has no other structure of this formula, so none was compared.", "r²SCAN binds monovalent Cu in halides too weakly against divalent Cu and the metal, by 0.3 to 0.5 eV for each Cu atom in our tests against measurement. So it makes the real CuCl, CuBr and CuI unstable, and halides with less Cu too stable.", "Its gap is called direct or indirect in the zone of the magnetic cell, which is twice as large as the crystal's primitive cell and folds its bands.", "Without a U, the gap in r²SCAN+rVV10 of a compound with moments on an open d shell can be several times too narrow.", "r²SCAN+rVV10 can choose the wrong magnetic order, or give one to a crystal that really has none."], "structure": {"cell": {"a": 11.844, "b": 6.785, "c": 3.653, "beta": 96.85}, "sites": [["Cu", "2a", 0, 0, 0], ["C", "8j", 0.0922, 0.3979, 0.9353], ["N", "4g", 0, 0.2964, 0], ["H", "8j", 0.1664, 0.316, 0.8782], ["Cl", "4i", 0.1523, 0, 0.4487]], "relaxed_in": "r²SCAN+rVV10", "before_relaxation": {"source": "a measured one from the Crystallography Open Database", "space_group": "C2/m", "cell": {"a": 12.02, "b": 6.883, "c": 3.712, "beta": 95.82}, "sites": [["Cu", "2a", 0, 0, 0], ["C", "8j", 0.0915, 0.3993, 0.9364], ["N", "4g", 0, 0.2966, 0], ["H", "8j", 0.1562, 0.3335, 0.8914], ["Cl", "4i", 0.1485, 0, 0.4403]]}}, "values": {"formation_energy_eV_per_atom": -0.209, "energy_above_hull_meV_per_atom": 218, "cohesive_energy_eV_per_atom": 4.56, "band_gap_eV": 1.4, "gap_is_direct": false, "least_direct_gap_eV": 1.48, "density_g_per_cm3": 2.44, "volume_Å3_per_atom": 11.21, "magnetic_order": "antiferromagnetic", "kind_of_order_is_decided_in_this_method": true, "net_moment_μB_per_formula_unit": 0.0, "dimensions_of_bonding": 2, "is_polar": false, "nearest_neighbours_Å": {"C–H": 1.08, "C–N": 1.34, "Cu–N": 2.01, "Cu–Cl": 2.29}, "neighbours": {"Cu": "2 N at 2.01 Å (180° apart) and 4 Cl (2 at 2.29 and 2 at 2.86 Å) [CuN₂Cl₄ octahedron, uneven bonds]", "C": "1 H at 1.08 Å, 1 N at 1.34 Å and 1 C at 1.39 Å (N–C–C 121°)", "N": "2 C at 1.34 Å (118° apart) and 1 Cu at 2.01 Å", "H": "1 C at 1.08 Å", "Cl": "2 Cu at 2.29 and 2.86 Å (90° apart)"}, "shortest_distances_of_other_pairs_Å": {"Cu–C": 2.93, "Cu–Cu": 3.65}, "lowest_mixture_of_other_formulas": [{"formula": "NH4Cl", "space_group": "P-43m", "share_of_atoms": 0.462, "formation_energy_eV_per_atom": -0.706, "structure_is_from": "the Materials Project"}, {"formula": "C", "share_of_atoms": 0.308}, {"formula": "Cu3Cl4", "space_group": "I-42m", "share_of_atoms": 0.135, "formation_energy_eV_per_atom": -0.725, "structure_is_from": "OQMD"}, {"formula": "N2", "space_group": "P4_2/mnm", "share_of_atoms": 0.077, "formation_energy_eV_per_atom": -0.047, "structure_is_from": "the Materials Project"}, {"formula": "Cu", "share_of_atoms": 0.019}], "energy_above_that_mixture_meV_per_atom": 218}, "measured": ["Measured at 295 K: a = 12.020 Å, b = 6.883 Å, c = 3.712 Å and β = 95.82° (Lusi et al., CrystEngComm, 2011; COD 7206217). The relaxed volume is 4.6% smaller. In the measured cell, the relaxed fractional coordinates put every atom but H within 0.06 Å of its measured place, and every H within 0.19 Å. A measured place of H is often rough, above all where it was found with X-rays, which hardly see H and put it too near the atom that it is bonded to.", "Measured: volume 11.75 Å³/atom (295 K, diffraction).", "Measured: volume 11.66 Å³/atom (293 K, diffraction)."], "notes_on_the_results": {"notes": ["DFT reaches this structure both by itself and after a learned potential has taken the relaxation's first steps. No distortion of lower symmetry was looked for, except any that an order of spins or orbitals brings, so the crystal may be unstable against one.", "Through its 2 N and 4 Cl, Cu shares edges with 2 Cu. That count leaves out C.", "The strongest bonds, judged by their lengths, form layers, and the shortest contact between those is H–H at 2.26 Å. Between atoms other than H it is C–Cl at 3.55 Å."]}, "run_times": {"relaxation_and_ground_state": ["r²SCAN+rVV10 single point, 7 runs (13 atoms): from 6 s (64 k-points, light settings) to 16 s (72 k-points, spin-polarised) on 4 vCPUs, summing to 71 s.", "r²SCAN+rVV10 single point, 6 runs (spin-polarised, light settings): from 5 s (26 atoms, 36 k-points) to 10 s (52 atoms, 16 k-points) on 16 vCPUs, summing to 41 s.", "r²SCAN+rVV10 relaxation, 2 runs (13 atoms, spin-polarised): 44 s (72 k-points, 10 steps) and 45 s (45 k-points, 8 steps) on 4 vCPUs.", "r²SCAN+rVV10 relaxation, 2 runs (13 atoms, 288 k-points, spin-polarised, 2 steps): 7 to 8 s each on 16 vCPUs (AMD EPYC).", "r²SCAN+rVV10 relaxation (26 atoms, 144 k-points, spin-polarised, 3 steps): 4 s on one H100 GPU.", "r²SCAN+rVV10 single point with band energies, 3 runs (26 atoms, 144 k-points, spin-polarised): from 12 s (bands at 52 k-points) to 20 s (bands at 126 k-points) on 16 vCPUs (AMD EPYC), summing to 44 s.", "Together these used 37 vCPU-minutes and 4 s of an H100."]}}